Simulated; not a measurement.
{"formula": "RbBS2", "space_group": "R-3c", "property": "Seebeck coefficient against doping and temperature", "of": {"carriers": "electrons"}, "method": {"name": "Boltzmann equation at a constant relaxation time, on r²SCAN's bands with spin–orbit coupling and without rVV10", "program": "The DFT code and BoltzTraP2 26.3.1", "known_error": "In our only tests with gaps over 1 eV in r²SCAN, on three oxides and TiCoSb, whose gaps reach 2.2 eV, it fell short of all 14 measured coefficients, typically by a third."}, "notes": ["BoltzTraP2 interpolated the bands from 70 k-points that symmetry leaves distinct, and misses further points near the edges by about 3 meV.", "Each mass is that of one parabolic band with as many electrons and the same conductivity or Seebeck coefficient.", "The values without an axis are for grains of all orientations side by side.", "While one sign of carrier conducts, the coefficient depends on how the relaxation time changes with energy, and not on its length. The second set of values has scattering in proportion to the density of states, which in doped crystals missed measurements by more, nearly always falling short, and sometimes had the wrong sign.", "The highest power factor is sought among the dopings of 10¹⁷ to 10²¹ per cm³ that give the coefficient the carriers' own sign, and leave the Fermi level within 0.5 eV of the gap.", "Doping only moves the Fermi level in the static crystal's bands, which is crude at 10²¹ per cm³. Phonon drag and polarons are left out, and whether the crystal can be so doped or so heated isn't calculated.", "The remaining notes are on the crystal's structure and ground state.", "The gap in r²SCAN+rVV10 is typically 20 to 30% too narrow, by our tests."], "structure": {"cell": {"a": 15.908, "c": 8.702}, "sites": [["Rb", "18e", 0.4472, 0, 0.25], ["B", "18e", 0.1132, 0, 0.25], ["S", "18e", 0.2246, 0, 0.25], ["S", "18e", 0.8828, 0, 0.25]], "relaxed_in": "r²SCAN+rVV10", "starting_structure": "a measured one from the Crystallography Open Database"}, "values": {"net_doping_per_cm3": [1e+18, 1e+19, 1e+20, 1e+21], "seebeck_coefficient_microvolt_per_K": {"300 K": [-707, -509, -310, -111], "600 K": [-749, -551, -352, -150], "900 K": [-773, -574, -376, -174]}, "seebeck_coefficient_with_scattering_by_density_of_states_microvolt_per_K": {"300 K": [-696, -497, -301, -117], "600 K": [-752, -554, -356, -156], "900 K": [-777, -578, -380, -178]}, "seebeck_coefficient_by_axis_microvolt_per_K": {"a": {"300 K": [-708, -510, -312, -113], "600 K": [-752, -553, -354, -152], "900 K": [-774, -575, -376, -174]}, "c": {"300 K": [-705, -506, -307, -103], "600 K": [-743, -545, -346, -142], "900 K": [-770, -572, -373, -173]}}, "conductivity_over_relaxation_time_1e18_per_ohm_m_s": {"300 K": [0.0089, 0.089, 0.88, 7.7], "600 K": [0.0068, 0.068, 0.67, 6.0], "900 K": [0.0055, 0.055, 0.54, 4.9]}, "conductivity_over_relaxation_time_by_axis_1e18_per_ohm_m_s": {"a": {"300 K": [0.0098, 0.098, 0.97, 8.5], "600 K": [0.0076, 0.076, 0.75, 6.8], "900 K": [0.0061, 0.061, 0.61, 5.5]}, "c": {"300 K": [0.0072, 0.071, 0.71, 6.1], "600 K": [0.0053, 0.052, 0.52, 4.5], "900 K": [0.0041, 0.041, 0.41, 3.6]}}, "fermi_level_above_the_conduction_band_bottom_eV": {"300 K": [-0.16, -0.1, -0.04, 0.04], "600 K": [-0.37, -0.25, -0.12, 0.01], "900 K": [-0.58, -0.4, -0.22, -0.02]}, "conductivity_mass_in_electron_masses": {"300 K": [3.2, 3.2, 3.2, 3.7], "600 K": [4.1, 4.1, 4.2, 4.7], "900 K": [5.2, 5.2, 5.2, 5.8]}, "seebeck_mass_in_electron_masses": {"300 K": [5.2, 5.2, 5.1, 4.1], "600 K": [3.6, 3.6, 3.6, 3.0], "900 K": [2.9, 2.9, 2.9, 2.5]}, "highest_power_factor_over_relaxation_time_1e10_W_per_m_K2_s": {"300 K": 12, "600 K": 15, "900 K": 15}, "doping_at_that_power_factor_per_cm3": {"300 K": 4e+20, "600 K": 6e+20, "900 K": 8e+20}, "seebeck_coefficient_at_that_power_factor_microvolt_per_K": {"300 K": -184, "600 K": -194, "900 K": -194}, "gap_of_these_bands_eV": 3.12}, "ground_state": {"method": "r²SCAN+rVV10", "program": "dft", "energy_above_hull_meV_per_atom": 0, "magnetic_order": "none"}, "notes_on_the_results": {"notes": ["The bands have a gap of 3.12 eV, against a gap of 3.12 eV without spin–orbit coupling.", "Within 0.3 eV of their bottom, the conduction bands have minima at Γ (one valley, shared by 2 bands) and at a point near k = (0.27, 0.02, 0.25) (6 valleys, 0.21 eV higher). Here k is in the reciprocal axes of the conventional cell. Valleys with a barrier of under 15 meV between them count as one."]}, "run_times": {"this_property": ["r²SCAN single point (24 atoms, 3×3×3 k-mesh): 11 s on 4 vCPUs (AMD EPYC).", "r²SCAN single point (24 atoms, 80 k-points): 8 s on 16 vCPUs (AMD EPYC).", "r²SCAN single point with band energies (24 atoms, 3×3×3 k-mesh, bands at 37 k-points): 12 s on 16 vCPUs (AMD EPYC).", "r²SCAN single point with band energies (24 atoms, 3×3×3 k-mesh, bands at 3 k-points): 12 s on 4 vCPUs (AMD EPYC).", "r²SCAN+SOC single point with band energies, 3 runs (24 atoms, 3×3×3 k-mesh): from 31 s (bands at 14 k-points) to 1.8 min (bands at 64 k-points) on 16 vCPUs (Intel Xeon), summing to 2.9 min.", "BoltzTraP2, band interpolation and Boltzmann transport (24 atoms, 17 bands, 70 irreducible k-points): 5 s on 4 vCPUs (AMD EPYC).", "BoltzTraP2, band interpolation and search for valleys (24 atoms, 17 bands, 70 irreducible k-points): 3 s on 4 vCPUs (AMD EPYC).", "Together these used 54 vCPU-minutes."]}}